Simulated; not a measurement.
{"formula": "Fe5Co2", "space_group": "C2/m", "property": "plasma frequency and Fermi velocity", "method": {"name": "r²SCAN", "program": "The DFT code and BoltzTraP2 26.3.1", "known_error": "In our tests on 28 metals, its plasma frequencies missed the measured ones by 13% in the median and were mostly too high, most of all in the magnets Fe and FeSn, at 1.7 and 2.6 times the measured."}, "notes": ["BoltzTraP2 interpolated the bands from 14617 irreducible k-points. The sums over the Fermi surface are at 300 K, without spin–orbit coupling. The plasma frequency is Drude's, unscreened. All electrons are taken to have one mean free path λ, which isn't calculated. Correlations that make electrons heavier are left out.", "These are the figures of the magnetic order that is given, and can change much with that order.", "The remaining notes are on the crystal's structure and ground state.", "r²SCAN puts the magnetic metals Cr, Fe and Co too low in energy beside many of their compounds, so one that has been made can seem unstable, most of all where that element is among its competing phases.", "r²SCAN can give a metal moments that are too large, or that the real one lacks, and can choose the wrong order."], "values": {"plasma_frequency_eV": 6.27, "rms_fermi_velocity_1e5_m_per_s": 6.67, "resistivity_times_mean_free_path_1e-16_ohm_m2": 10.3, "lowest_plasma_frequency_eV": 6.05, "highest_plasma_frequency_eV": 6.42, "resistivity_times_mean_free_path_along_best_axis_1e-16_ohm_m2": 9.42, "resistivity_times_mean_free_path_along_worst_axis_1e-16_ohm_m2": 11.6, "spin_polarisation_of_current_percent": 71}, "structure": {"cell": {"a": 16.36, "b": 4.006, "c": 2.465, "beta": 95.95}, "sites": [["Fe", "2a", 0, 0, 0], ["Fe", "4i", 0.1453, 0, 0.4222], ["Fe", "4i", 0.4276, 0, 0.2792], ["Co", "4i", 0.286, 0, 0.8581]], "relaxed_in": "r²SCAN", "starting_structure": "a calculated one from the Alexandria database"}, "ground_state": {"method": "r²SCAN", "program": "dft", "energy_above_hull_meV_per_atom": 58, "magnetic_order": "ferromagnetic"}, "notes_on_the_results": {"notes": ["The plasma frequency is 6.42 eV at 5° from c, 6.33 along b and 6.05 at 5° from the normal to the bc plane, with a root mean square of 6.27.", "The resistivity times λ is 9.42 × 10⁻¹⁶ Ω m² along c, 10.1 along b and 11.6 normal to the bc plane, with a harmonic mean of 10.3.", "The mean plasma frequency is 5.80 eV for the majority spin and 2.37 eV for the minority spin, which add in squares. In these sums the two spins have 0.13 and 0.26 states per eV and atom, with root-mean-square velocities of 10.7 and 3.09 × 10⁵ m/s. With one relaxation time, the current's spin polarisation is 71%, in favour of the majority spin.", "The remaining notes are on the crystal's structure and ground state.", "The crystal lies 58 meV per atom above another structure of this formula, one from Alexandria in space group R-3m."]}, "run_times": {"this_property": ["r²SCAN single point with band energies, 52 runs (7 atoms, 1,152 k-points, spin-polarised): from 16 s (bands at 332 k-points) to 64 s (bands at 487 k-points) on 16 vCPUs, summing to 27 min.", "BoltzTraP2, band interpolation and Boltzmann transport, 3 runs (7 atoms): from 31 s (13 bands, 663 irreducible k-points) to 50 s (14 bands, 1,913 irreducible k-points) on 4 vCPUs (AMD EPYC), summing to 1.9 min.", "BoltzTraP2, band interpolation and Boltzmann transport, 2 runs (7 atoms, 14 bands): 2.6 min (5,151 irreducible k-points) and 18 min (14,617 irreducible k-points) on 32 vCPUs.", "Together these used 19 vCPU-hours."]}}